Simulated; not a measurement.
{"series": "Capture at the (+1/0) level of v_O in α-Al₂O₃, alone and with a neighbouring defect", "what_changes": "the neighbour", "about": "These values are gathered from the members' own records, and the series may have further members that aren't given here. A pair of members is compared in the methods that have both. The methods disagree on it if two put it in opposite orders, each by more than any stated margin, and it's otherwise too close to tell if one is within that margin. Signs are counted likewise. A percentage is null where the mean size is within the margin. Agreement between methods doesn't show that they're right.", "quantities": [{"quantity": "the level above the valence band, in eV", "methods_and_checks": ["DFT, in supercells of 120 to 224 sites, with the screened hybrid HSE06, r²SCAN with 1/ε∞ of exact exchange (DD-r²SCAN), the middle-range hybrid HISS and plain r²SCAN. Each has its own band edges and its own curves, along the line between the two charges' minima. A small v is a vacancy. HSE06's levels passed their lab check, missing 55 measured ones, mostly in Si, Ge and GaN, by 0.13 eV on average (10% of the gap), while HISS's and r²SCAN's failed it. HSE06's differences within a host missed by 0.14 eV, nearly their own mean size, its only three in oxides were about 0.4 eV too shallow, and no gate oxide or silicon nitride was checked."], "members": [{"member": "v_O", "HSE06": 4.06, "DD-r²SCAN": 5.29, "HISS": 4.83, "r²SCAN": 3.32}, {"member": "v_Al–v_O", "note": "Its own record has further notes.", "DD-r²SCAN": 2.32, "HISS": 1.78, "r²SCAN": 0.55}, {"member": "v_O–v_O", "HSE06": 4.32, "DD-r²SCAN": 5.58, "HISS": 5.09, "r²SCAN": 3.57}, {"member": "v_O–H_i", "note": "0 is never the stable charge.", "HSE06": 7.02, "DD-r²SCAN": 8.13, "HISS": 7.78, "r²SCAN": 6.19}, {"member": "C_O–v_O", "note": "Its own record has further notes.", "HSE06": 3.98, "DD-r²SCAN": 5.21, "HISS": 4.74, "r²SCAN": 3.28}, {"member": "N_O–v_O", "HSE06": 4.1, "DD-r²SCAN": 5.17, "HISS": 4.81, "r²SCAN": 3.24}, {"member": "F_O–v_O", "note": "Its own record has further notes."}, {"member": "Mg_Al–v_O", "HSE06": 3.92, "DD-r²SCAN": 4.98, "HISS": 4.63, "r²SCAN": 3.07}, {"member": "Si_Al–v_O", "note": "0 is never the stable charge.", "HSE06": 6.5, "DD-r²SCAN": 7.59, "HISS": 7.25, "r²SCAN": 5.66}, {"member": "Cl_O–v_O", "HSE06": 6.64, "DD-r²SCAN": 7.72, "HISS": 7.37, "r²SCAN": 5.81}, {"member": "Ca_Al–v_O", "HSE06": 4.03, "DD-r²SCAN": 5.05, "HISS": 4.71, "r²SCAN": 3.19}, {"member": "Zn_Al–v_O", "HSE06": 3.81, "DD-r²SCAN": 4.88, "HISS": 4.52, "r²SCAN": 2.96}, {"member": "Ga_Al–v_O", "note": "+1 is never the stable charge.", "HSE06": 3.21, "DD-r²SCAN": 4.41, "HISS": 3.91, "r²SCAN": 2.43}, {"member": "Ge_Al–v_O", "HSE06": 5.71, "DD-r²SCAN": 6.86, "HISS": 6.46, "r²SCAN": 4.87}, {"member": "Y_Al–v_O", "HSE06": 4.3, "DD-r²SCAN": 5.51, "HISS": 5.04, "r²SCAN": 3.6}, {"member": "La_Al–v_O", "HSE06": 4.69, "DD-r²SCAN": 5.91, "HISS": 5.43, "r²SCAN": 4.01}, {"member": "Hf_Al–v_O", "HSE06": 5.46, "DD-r²SCAN": 6.48, "HISS": 6.13, "r²SCAN": 4.63}]}, {"quantity": "the mean of the two charges' relaxation energies, in eV", "methods_and_checks": ["DFT, in supercells of 120 to 224 sites, with the screened hybrid HSE06, r²SCAN with 1/ε∞ of exact exchange (DD-r²SCAN), the middle-range hybrid HISS and plain r²SCAN. Each has its own band edges and its own curves, along the line between the two charges' minima. A small v is a vacancy. These missed their lab check: 20 in HSE06, mostly in GaN, were too large by 0.17 eV on average (53% of their mean), as an offset and not a factor, though changes within a host were good to 28%."], "members": [{"member": "v_O", "HSE06": 1.66, "r²SCAN": 1.61}, {"member": "v_Al–v_O", "note": "Its own record has further notes.", "HSE06": 1.2, "r²SCAN": 0.73}, {"member": "v_O–v_O", "HSE06": 1.18, "DD-r²SCAN": 1.22}, {"member": "v_O–H_i", "note": "0 is never the stable charge. HSE06's and r²SCAN's rest on an extended curve.", "HSE06": 1.84, "DD-r²SCAN": 1.98, "HISS": 1.98}, {"member": "C_O–v_O", "note": "Its own record has further notes.", "DD-r²SCAN": 1.33, "HISS": 1.34}, {"member": "N_O–v_O", "DD-r²SCAN": 1.59, "HISS": 1.61}, {"member": "F_O–v_O", "note": "Its own record has further notes. r²SCAN's rests on an extended curve."}, {"member": "Mg_Al–v_O", "DD-r²SCAN": 1.65, "r²SCAN": 1.55}, {"member": "Si_Al–v_O", "note": "0 is never the stable charge.", "HSE06": 1.54, "DD-r²SCAN": 1.68}, {"member": "Cl_O–v_O", "note": "r²SCAN's rests on an extended curve.", "HSE06": 1.69, "DD-r²SCAN": 1.81, "r²SCAN": 1.68}, {"member": "Ca_Al–v_O", "DD-r²SCAN": 1.6, "r²SCAN": 1.5}, {"member": "Zn_Al–v_O", "HSE06": 1.59, "r²SCAN": 1.55}, {"member": "Ga_Al–v_O", "note": "+1 is never the stable charge.", "HSE06": 1.81}, {"member": "Ge_Al–v_O", "HSE06": 1.33}, {"member": "Y_Al–v_O", "HSE06": 1.44, "DD-r²SCAN": 1.49, "HISS": 1.52, "r²SCAN": 1.4}, {"member": "La_Al–v_O", "HISS": 1.49, "r²SCAN": 1.39}, {"member": "Hf_Al–v_O", "HSE06": 1.19, "r²SCAN": 1.18}]}, {"quantity": "the classical barrier to capturing an electron, in eV, where the level is in the gap and the curves give one under 2.5", "methods_and_checks": ["DFT, in supercells of 120 to 224 sites, with the screened hybrid HSE06, r²SCAN with 1/ε∞ of exact exchange (DD-r²SCAN), the middle-range hybrid HISS and plain r²SCAN. Each has its own band edges and its own curves, along the line between the two charges' minima. A small v is a vacancy. These missed their lab check: half of 16 in HSE06 were 0.12 to 2.3 eV where the measured activation energy is under 0.09, so a high one doesn't show that the real capture is slow."], "members": [{"member": "v_O"}, {"member": "v_Al–v_O", "note": "Its own record has further notes. HSE06's is over 2.5. In HSE06 the carrier moves to other atoms on the way to the conduction band, and the curves follow it."}, {"member": "v_O–v_O"}, {"member": "v_O–H_i", "note": "0 is never the stable charge. HSE06's, DD-r²SCAN's and r²SCAN's rest on an extended curve.", "HSE06": 0.06, "DD-r²SCAN": 0.02, "HISS": 0.0, "r²SCAN": 0.09}, {"member": "C_O–v_O", "note": "Its own record has further notes."}, {"member": "N_O–v_O", "note": "HSE06's and r²SCAN's rest on an extended curve."}, {"member": "F_O–v_O", "note": "Its own record has further notes. DD-r²SCAN's, HISS's and r²SCAN's rest on an extended curve.", "HISS": 0.0}, {"member": "Mg_Al–v_O", "note": "HSE06's, DD-r²SCAN's and r²SCAN's rest on an extended curve."}, {"member": "Si_Al–v_O", "note": "0 is never the stable charge. HSE06's rests on an extended curve.", "HSE06": 0.0, "HISS": 0.04, "r²SCAN": 0.0}, {"member": "Cl_O–v_O", "note": "DD-r²SCAN's, HISS's and r²SCAN's rest on an extended curve.", "DD-r²SCAN": 0.04, "HISS": 0.0, "r²SCAN": 0.02}, {"member": "Ca_Al–v_O", "note": "DD-r²SCAN's and r²SCAN's rest on an extended curve."}, {"member": "Zn_Al–v_O"}, {"member": "Ga_Al–v_O", "note": "+1 is never the stable charge."}, {"member": "Ge_Al–v_O"}, {"member": "Y_Al–v_O"}, {"member": "La_Al–v_O"}, {"member": "Hf_Al–v_O", "note": "HSE06's, DD-r²SCAN's, HISS's and r²SCAN's rest on an extended curve."}]}, {"quantity": "the classical barrier to capturing a hole, in eV, where the level is in the gap and the curves give one under 2.5", "methods_and_checks": ["DFT, in supercells of 120 to 224 sites, with the screened hybrid HSE06, r²SCAN with 1/ε∞ of exact exchange (DD-r²SCAN), the middle-range hybrid HISS and plain r²SCAN. Each has its own band edges and its own curves, along the line between the two charges' minima. A small v is a vacancy. These missed their lab check: half of 16 in HSE06 were 0.12 to 2.3 eV where the measured activation energy is under 0.09, so a high one doesn't show that the real capture is slow."], "members": [{"member": "v_O"}, {"member": "v_Al–v_O", "note": "Its own record has further notes. HSE06's, DD-r²SCAN's and HISS's rest on an extended curve.", "HSE06": 0.0}, {"member": "v_O–v_O"}, {"member": "v_O–H_i", "note": "0 is never the stable charge. HSE06's is over 2.5."}, {"member": "C_O–v_O", "note": "Its own record has further notes."}, {"member": "N_O–v_O"}, {"member": "F_O–v_O", "note": "Its own record has further notes. HSE06's is over 2.5."}, {"member": "Mg_Al–v_O"}, {"member": "Si_Al–v_O", "note": "0 is never the stable charge. HSE06's is over 2.5."}, {"member": "Cl_O–v_O", "note": "HSE06's is over 2.5."}, {"member": "Ca_Al–v_O"}, {"member": "Zn_Al–v_O"}, {"member": "Ga_Al–v_O", "note": "+1 is never the stable charge."}, {"member": "Ge_Al–v_O", "note": "HSE06's is over 2.5."}, {"member": "Y_Al–v_O"}, {"member": "La_Al–v_O"}, {"member": "Hf_Al–v_O", "note": "HSE06's is over 2.5."}]}]}